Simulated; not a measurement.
{"formula": "Ti3SbN", "space_group": "Cmcm", "property": "Mössbauer parameters", "of": {"nucleus": "121Sb"}, "method": {"name": "r²SCAN", "program": "dft", "known_error": "In our tests its isomer shifts missed 16 measured ones by 0.5 mm/s on average, and its quadrupole couplings missed 83 measured ones of various elements, three of them Sb's, by 10% in the median."}, "notes": ["The parameters are for atoms at rest. Velocities are for the γ ray of 37.13 keV. The coupling is eQVzz, for the ground level's tabulated quadrupole moment Q of −543 mb (Stone, IAEA, INDC(NDS)-0833, 2021).", "The isomer shift is against InSb, from the density at the nucleus by a straight line that is fitted to the measured shifts of 16 sites. In our tests that line put InSb itself at +0.47 mm/s, and not at zero. How well it ranks similar crystals hasn't been tested.", "Spin–orbit coupling is left out, which can move the gradients at and beside Sb. In our tests it moved some heavy elements' by next to nothing, and Bi's in Bi₂Se₃ by over half."], "values": {"sites": {"Sb": {"isomer_shift_mm_per_s": 1.99, "quadrupole_coupling_mm_per_s": -4.19, "Vzz_1e21_V_per_m2": 9.56, "asymmetry": 0.77, "Vzz_axis": "along a"}}}, "structure": {"cell": {"a": 3.266, "b": 11.089, "c": 8.194}, "sites": [["Ti", "4c", 0, 0.0373, 0.25], ["Ti", "8f", 0, 0.3831, 0.0435], ["Sb", "4c", 0, 0.7443, 0.25], ["N", "4a", 0, 0, 0]], "relaxed_in": "r²SCAN", "starting_structure": "a calculated one, made by putting other elements into a structure from the Materials Project or the Crystallography Open Database and relaxing it with the learned potential PET-OMat"}, "ground_state": {"method": "r²SCAN", "program": "dft", "energy_above_hull_meV_per_atom": 13, "magnetic_order": "none"}, "notes_on_the_results": {"notes": ["By Löwdin's projections, Sb's valence shell holds 1.53 s and 3.85 p electrons, of which the p orbital along the axis of Vzz holds 1.19 electrons, and the two across it 1.33 each on average. These counts move charge from anions to cations, so they compare only between sites with like neighbours, and to about 0.03 electron. In our tests an imbalance of under 0.2 electron followed the gradient poorly. In a few test crystals an s electron was worth about −19 mm/s of shift, and a p electron +1."]}, "run_times": {"this_property": ["r²SCAN single point with electric field gradients, 2 runs (10 atoms): 13 s (1,280 k-points) and 25 s (2,880 k-points) on 16 vCPUs (AMD EPYC).", "r²SCAN single point (10 atoms, 600 k-points): 35 s on 4 vCPUs (AMD EPYC).", "Together these used 12 vCPU-minutes."]}}